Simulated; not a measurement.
{"formula": "Fe2CoNi8", "space_group": "C2/m", "property": "magnetic ground state among collinear orders", "method": {"name": "r²SCAN", "program": "dft", "known_error": "On metals of V to Ni other than oxides and halides in our tests, it told rightly whether a magnet has a net moment or is an antiferromagnet in 82 of 96, made strong magnets' net moments 14% too large on average, and gave moments to 13 of 22 that have no magnetic order. Its competing phases and elements may have used any of our builds. Put on one zero, their energies agreed within 0.13 meV per atom in nine of ten, but about one magnetic run in fifty ended in another state."}, "notes": ["The moments are spins alone, and a site's is that within a sphere whose radius is about 0.4 of its atom's shortest bond.", "A label such as Ni1 counts that element's sites, in the structure's order.", "Moments that are too large can reverse the polarisation's sign, as they do in iron.", "r²SCAN puts the magnetic metals Cr, Fe and Co too low in energy beside many of their compounds, so one that has been made can seem unstable, most of all where that element is among its competing phases.", "In our tests r²SCAN made most magnetic metals' net moments too large, a few by over half. A weak moment can be several times too large, and even a large one may not be real."], "caution": "Some of these results are doubtful; see the notes after them.", "structure": {"cell": {"a": 12.636, "b": 3.495, "c": 5.56, "beta": 105.43}, "sites": [["Fe", "4i", 0.3644, 0, 0.819], ["Co", "2a", 0, 0, 0], ["Ni", "4i", 0.0898, 0, 0.4533], ["Ni", "4i", 0.1816, 0, 0.9059], ["Ni", "4i", 0.2723, 0, 0.3637], ["Ni", "4i", 0.4541, 0, 0.2727]], "relaxed_in": "r²SCAN", "starting_structure": "a calculated one from the Alexandria database"}, "values": {"magnetic_order": "ferromagnetic", "kind_of_order_is_decided_in_this_method": true, "net_moment_μB_per_formula_unit": 13.17, "magnetisation_T": 1.3, "site_moments_μB": {"Fe": 3.08, "Co": 1.89, "Ni1": 0.75, "Ni2": 0.74, "Ni3": 0.74, "Ni4": 0.76}, "spin_polarisation_at_fermi_level_percent": -65, "list_of_orders": [{"order": "parallel spins", "energy_meV_per_magnetic_atom": 0}, {"order": "spins opposed in none of the Co–Fe pairs at 2.47 Å, all of the Fe–Fe pairs at 4.31 Å and all of the Co–Fe pairs at 4.97 Å", "energy_meV_per_magnetic_atom": 48}, {"order": "spins opposed in none of the Co–Fe pairs at 2.47 Å, half of the Fe–Fe pairs at 4.31 Å and none of the Co–Fe pairs at 4.97 Å", "energy_meV_per_magnetic_atom": 50}, {"order": "spins opposed in all of the Co–Fe pairs at 2.47 Å, half of the Fe–Fe pairs at 4.31 Å and none of the Co–Fe pairs at 4.97 Å (1.3 μB on Co)", "energy_meV_per_magnetic_atom": 123}]}, "ground_state": {"method": "r²SCAN", "program": "dft", "energy_above_hull_meV_per_atom": 33}, "notes_on_the_results": {"notes": ["By their coarse meshes of k-points, the list's energies can be several meV off.", "The polarisation is averaged over about 0.1 eV, and is negative since it favours the minority spin.", "This is the lowest state found from 17 collinear starts. The list's distances and energies, per Fe or Co or Ni atom, are from rougher runs with fewer k-points, on the structure relaxed from parallel spins. With the two compared states relaxed and with the full k-points, the best other state lies 46 meV per Fe or Co or Ni atom higher. The list leaves out further states, from +59 up."]}}